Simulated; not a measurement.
{"reaction": "P(NiPr2)3 → P(NHiPr)(NiPr2)2 + propene", "what": "Loss of an alkene from NiPr2 in tris(diisopropylamino)phosphine, in the gas", "ligands": {"NiPr2": "diisopropylamido", "NHiPr": "isopropylamido"}, "about": "Each species is calculated as one uncharged molecule in vacuum, in its lowest form found, whatever its form in a real solid, liquid or vapour. Molecules are chosen to fill series, and some have never been made.", "series": ["Loss of an alkene from NiPr2 in M(NiPr2)3, in the gas", "Loss of an alkene from X in PX3, in the gas"], "method": {"program": "The DFT code, in Gaussian basis sets, with all electrons and scalar relativity (X2C).", "structures": "Shapes, conformers and spins were searched with the learned potential OrbMol-v2. The lowest few of each spin were then relaxed in PBE0-D3(BJ), which also gave the harmonic vibrations. That used x2c-TZVPPall on C and H, and the energies' basis on other atoms.", "energies": "Single points on those structures, each with a search for lower electronic states, in x2c-TZVPPall (quadruple zeta from K on) with added diffuse functions, and with no counterpoise correction. Open shells are unrestricted, and so is a singlet where that lowers it. Each species has the spin that is lowest in ωB97M-V, which is the main method. ωB97M(2) is a double hybrid.", "thermal_terms": "An ideal gas at 1 bar, of rigid rotors with PBE0-D3(BJ)'s unscaled harmonic vibrations. The entropy of modes under about 100 cm⁻¹ is damped by Grimme's formula. Only one conformer counts, so entropies and free energies of floppy molecules are rough. All the methods share these terms, and the spin–orbit shift.", "charges_and_bond_orders": "Intrinsic charges and spin populations come from the DFT code's own form of intrinsic atomic orbitals, and bond orders are Wiberg–Mayer indices in similar orbitals.", "spin_orbit_coupling": "Only degenerate radicals' first-order lowering is counted, from their PBE0 orbitals, or for a free atom from the DFT code's built-in PBE atom."}, "check_against_measurements": "This kind of step is unchecked, as the check had no such case. On 16 measured enthalpies of reductive elimination (of H2, CH4, SiH4 or a halogen, mostly from groups 13 and 14), ωB97M-V is off by a mean of 11 kJ/mol (3.7%), and passes the marks that were set beforehand.", "check_of_the_search": "Of 139 random reactions that were searched again, with 2.5 times the effort and other random starts, 0 of 263 species and 2 of 32 saddles came out over 4 kJ/mol lower. The largest fall in a barrier was 41 kJ/mol (13%). The reaction enthalpies moved by a mean of 0.1 kJ/mol (0.04%). That leaves out 1 whose repeat hadn't ended.", "products_less_reactants": {"enthalpy_at_298_K_kJ_per_mol": {"ωB97M-V": 43.8, "PBE0-D3(BJ)": 48.7, "r²SCAN-D4": 34.5, "ωB97M(2)": 40.1}, "agreement": "The 4 values agree on its sign. They span 14 kJ/mol, or 33% of ωB97M-V's.", "its_parts_kJ_per_mol": {"ωB97M-V electronic energy": 54.8, "spin–orbit shift": 0.0, "PBE0-D3(BJ) zero-point energy": -14.0, "heating to 298 K": 3.0}, "PBE0-D3(BJ)_entropy_at_298_K_J_per_mol_K": 210, "ωB97M-V_Gibbs_energy_at_1_bar_kJ_per_mol": {"298 K": -19, "500 K": -61, "700 K": -102}, "D3(BJ)_dispersion's_part_of_PBE0's_value_kJ_per_mol": 34.6}, "barrier": {"path": "One step, in the reactant's spin, in which a hydrogen moves from the alkyl group's second carbon to the ligand's donor atom, whose bond to that group breaks. No other mechanism was searched, and one may be faster.", "search": "It's the lowest found in 48 tries with the learned potential OrbMol-v2, refined in PBE0-D3(BJ). Only the potential's own saddle, which lies close by, was followed downhill to both sides.", "check_against_measurements": "This kind of step is unchecked, as the check had no such case. A check on 9 measured activation energies (of β-hydride elimination from alkyls of B, Al and Ga, and of the decay of SiH4, Si2H6 and GeH4) missed its marks, as only 5 gave a saddle in PBE0. With ωB97M-V added for such saddles, 9 of the same cases give one, and ωB97M-V is off by a mean of 10 kJ/mol (6.3%), and most on Si2H6, whose saddle lies under its products. Its changes between like molecules are 83% off, and too few are clear for a verdict.", "from_the_separate_reactants_to_the_saddle_without_tunnelling": {"enthalpy_at_298_K_kJ_per_mol": {"ωB97M-V": 271.1, "PBE0-D3(BJ)": 263.4, "r²SCAN-D4": 256.9, "ωB97M(2)": 269.3}, "agreement": "The 4 values agree on its sign. They span 14 kJ/mol, or 5% of ωB97M-V's.", "its_parts_kJ_per_mol": {"ωB97M-V electronic energy": 284.7, "spin–orbit shift": 0.0, "PBE0-D3(BJ) zero-point energy": -12.8, "heating to 298 K": -0.8}, "PBE0-D3(BJ)_entropy_at_298_K_J_per_mol_K": 4, "ωB97M-V_Gibbs_energy_at_1_bar_kJ_per_mol": {"298 K": 270, "500 K": 269, "700 K": 268}, "D3(BJ)_dispersion's_part_of_PBE0's_value_kJ_per_mol": -2.0}, "saddle_in_PBE0-D3(BJ)": {"imaginary_wavenumber_cm⁻¹": 562, "breaking": [{"bond": "C–H", "length_Å": 1.741, "order": 0.23}, {"bond": "N–C", "length_Å": 1.578, "order": 0.83}], "forming": [{"bond": "N–H", "length_Å": 1.108, "order": 0.62}], "moving_hydrogen's_intrinsic_charge_e": 0.28, "centre's_intrinsic_charge_e": 0.88, "atoms_Å": "P 0.000 0.000 0.000; C 3.004 2.497 0.573; C 1.670 2.257 -0.124; C 0.986 3.584 -0.434; N 0.775 1.356 0.609; C 0.355 1.798 1.952; C 0.709 0.790 3.034; C -1.116 2.182 2.028; H 2.876 2.964 1.552; H 3.610 3.174 -0.032; H 3.566 1.572 0.694; H 1.898 1.758 -1.065; H 0.806 4.158 0.478; H 1.615 4.194 -1.085; H 0.027 3.424 -0.926; H 0.935 2.702 2.150; H 1.779 0.581 3.049; H 0.180 -0.152 2.870; H 0.419 1.168 4.017; H -1.371 2.913 1.261; H -1.752 1.305 1.894; H -1.343 2.615 3.005; C 3.688 -0.993 -0.460; C 2.673 -1.065 0.641; C 2.839 -2.053 1.776; N 1.352 -1.226 -0.207; C 0.734 -2.565 -0.435; C 0.062 -3.173 0.785; C 1.704 -3.530 -1.098; H 4.218 -1.937 -0.613; H 4.411 -0.186 -0.327; H 2.047 -1.005 -1.042; H 2.530 -0.083 1.083; H 3.736 -1.754 2.321; H 2.006 -2.055 2.484; H 3.009 -3.071 1.428; H -0.057 -2.354 -1.159; H -0.596 -3.979 0.455; H -0.550 -2.437 1.309; H 0.779 -3.596 1.485; H 2.158 -3.093 -1.987; H 2.513 -3.820 -0.430; H 1.161 -4.434 -1.383; C 0.527 1.616 -3.502; C 0.628 0.296 -2.749; C 0.510 -0.876 -3.716; N -0.331 0.198 -1.640; C -1.755 0.238 -2.017; C -2.488 -1.059 -1.705; C -2.482 1.437 -1.429; H 1.308 1.667 -4.263; H 0.647 2.468 -2.835; H -0.433 1.718 -4.012; H 1.631 0.241 -2.316; H 1.282 -0.803 -4.483; H 0.640 -1.829 -3.203; H -0.458 -0.889 -4.222; H -1.763 0.358 -3.102; H -3.526 -1.000 -2.038; H -2.488 -1.254 -0.630; H -2.017 -1.904 -2.209; H -3.504 1.491 -1.811; H -1.970 2.366 -1.685; H -2.533 1.365 -0.342"}}, "rates": {"method": "Transition-state theory for this one path, with no tunnelling or recrossing. It's capped where the step or its reverse would outrun the collisions of hard spheres 5 Å across. It's the forward rate alone, in the high-pressure limit, so a small molecule at a reactor's pressure can be far slower, and a surface far faster. The rates aren't checked against measurements, and an error of 10 kJ/mol changes one 8-fold at 300 °C. The methods share their entropies, whose error can be tenfold too, and isn't in the spread.", "200 °C": {"log10_of_the_rate_per_s": {"ωB97M-V": -16.7, "PBE0-D3(BJ)": -15.9, "r²SCAN-D4": -15.2, "ωB97M(2)": -16.5}, "spread_across_methods_in_powers_of_ten": 1.6, "in_ωB97M-V": {"set_by": "the saddle", "ΔH_kJ_per_mol": 271, "log10_of_the_prefactor_of_exp(−ΔH/RT)_per_s": 13.2}}, "300 °C": {"log10_of_the_rate_per_s": {"ωB97M-V": -11.4, "PBE0-D3(BJ)": -10.7, "r²SCAN-D4": -10.1, "ωB97M(2)": -11.3}, "spread_across_methods_in_powers_of_ten": 1.3, "in_ωB97M-V": {"set_by": "the saddle", "ΔH_kJ_per_mol": 271, "log10_of_the_prefactor_of_exp(−ΔH/RT)_per_s": 13.2}}, "400 °C": {"log10_of_the_rate_per_s": {"ωB97M-V": -7.7, "PBE0-D3(BJ)": -7.1, "r²SCAN-D4": -6.6, "ωB97M(2)": -7.5}, "spread_across_methods_in_powers_of_ten": 1.1, "in_ωB97M-V": {"set_by": "the saddle", "ΔH_kJ_per_mol": 270, "log10_of_the_prefactor_of_exp(−ΔH/RT)_per_s": 13.3}}}, "species": [{"species": "P(NiPr2)3", "name": "tris(diisopropylamino)phosphine", "formula": "C18H42N3P", "spin": "singlet", "starts_relaxed": {"by the learned potential": 48, "by DFT, until clearly higher": 1}, "in_PBE0-D3(BJ)": {"bonds_to_the_centre": [{"ligand": "NiPr2", "count": 3, "distances_Å": {"P–N": 1.71}, "bond_order": 0.9, "relaxed_force_constant_N_per_m": 341, "ligand's_intrinsic_charge_e": -0.3}], "angles_degrees": {"N–P–N": [105]}, "centre's_charge_e": {"intrinsic": 0.88, "Bader": 2.14}, "dipole_moment_D": 1.38, "highest_filled_level_eV": -5.02, "orbital_gap_eV": 4.8, "zero_point_energy_kJ_per_mol": 1547.2, "entropy_at_298_K_J_per_mol_K": 741, "strongest_harmonic_infrared_bands_[cm⁻¹,km/mol]": [[974, 165], [1238, 198], [3050, 264], [3125, 152], [3128, 200]], "atoms_Å": "P 0.000 0.000 0.000; C 2.930 2.465 1.000; C 1.625 2.298 0.226; C 0.957 3.654 0.021; N 0.733 1.308 0.822; C 0.219 1.643 2.156; C 0.513 0.569 3.191; C -1.261 2.006 2.173; H 2.757 2.894 1.990; H 3.601 3.144 0.467; H 3.440 1.512 1.134; H 1.881 1.921 -0.764; H 0.694 4.117 0.974; H 1.632 4.338 -0.498; H 0.048 3.549 -0.569; H 0.767 2.536 2.464; H 1.581 0.355 3.242; H -0.009 -0.356 2.945; H 0.180 0.890 4.181; H -1.475 2.817 1.477; H -1.870 1.144 1.895; H -1.562 2.324 3.174; C 3.315 -1.710 -1.322; C 2.647 -0.966 -0.168; C 3.370 -1.268 1.141; N 1.210 -1.205 -0.093; C 0.814 -2.587 0.207; C -0.129 -3.172 -0.832; C 0.242 -2.774 1.607; H 4.368 -1.428 -1.394; H 2.833 -1.488 -2.273; H 3.280 -2.792 -1.174; H 2.771 0.100 -0.356; H 4.427 -1.000 1.065; H 2.928 -0.706 1.962; H 3.320 -2.330 1.389; H 1.736 -3.171 0.161; H -0.338 -4.221 -0.610; H 0.304 -3.113 -1.831; H -1.077 -2.635 -0.838; H 0.936 -2.411 2.366; H -0.698 -2.230 1.713; H 0.046 -3.831 1.798; C 0.932 1.935 -3.325; C 0.814 0.574 -2.642; C 0.640 -0.524 -3.685; N -0.214 0.544 -1.607; C -1.592 0.734 -2.079; C -2.443 -0.529 -2.023; C -2.304 1.884 -1.384; H 1.773 1.935 -4.022; H 1.085 2.733 -2.600; H 0.035 2.173 -3.900; H 1.760 0.382 -2.138; H 1.473 -0.515 -4.393; H 0.600 -1.503 -3.210; H -0.278 -0.387 -4.261; H -1.504 1.009 -3.133; H -3.425 -0.344 -2.462; H -2.589 -0.846 -0.988; H -1.970 -1.345 -2.569; H -3.296 2.036 -1.816; H -1.740 2.812 -1.484; H -2.429 1.673 -0.322"}}, {"species": "P(NHiPr)(NiPr2)2", "name": "bis(diisopropylamino)(isopropylamino)phosphine", "formula": "C15H36N3P", "spin": "singlet", "starts_relaxed": {"by the learned potential": 48, "by DFT, until clearly higher": 1}, "in_PBE0-D3(BJ)": {"bonds_to_the_centre": [{"ligand": "NHiPr", "count": 1, "distances_Å": {"P–N": 1.703}, "bond_order": 0.9, "relaxed_force_constant_N_per_m": 342, "ligand's_intrinsic_charge_e": -0.3}, {"ligand": "NiPr2", "count": 1, "distances_Å": {"P–N": 1.738}, "bond_order": 0.85, "relaxed_force_constant_N_per_m": 328, "ligand's_intrinsic_charge_e": -0.31}, {"ligand": "NiPr2", "count": 1, "distances_Å": {"P–N": 1.695}, "bond_order": 0.93, "relaxed_force_constant_N_per_m": 377, "ligand's_intrinsic_charge_e": -0.28}], "angles_degrees": {"N–P–N": [96, 100, 107]}, "centre's_charge_e": {"intrinsic": 0.9, "Bader": 2.1}, "dipole_moment_D": 1.44, "highest_filled_level_eV": -5.34, "orbital_gap_eV": 5.11, "zero_point_energy_kJ_per_mol": 1323.8, "entropy_at_298_K_J_per_mol_K": 687, "strongest_harmonic_infrared_bands_[cm⁻¹,km/mol]": [[972, 89], [1209, 121], [3043, 178], [3123, 234], [3130, 168]], "atoms_Å": "P 0.000 0.000 0.000; C 3.235 -0.425 0.300; C 2.587 0.827 -0.265; C 3.459 2.046 -0.037; N 1.288 1.054 0.358; H 4.178 -0.633 -0.211; H 2.581 -1.289 0.181; H 3.438 -0.296 1.366; H 2.480 0.689 -1.352; H 3.008 2.942 -0.473; H 3.596 2.219 1.033; H 4.441 1.910 -0.492; H 1.026 2.032 0.361; C 0.165 -0.423 3.038; C -0.723 0.727 2.573; C -0.134 2.071 2.977; N -1.109 0.685 1.150; C -2.506 0.296 0.933; C -2.882 -1.067 1.509; C -3.456 1.385 1.407; H 0.287 -0.378 4.123; H 1.156 -0.361 2.586; H -0.269 -1.390 2.783; H -1.661 0.630 3.125; H -0.764 2.887 2.621; H -0.066 2.140 4.066; H 0.869 2.198 2.570; H -2.617 0.223 -0.149; H -2.212 -1.842 1.133; H -2.838 -1.077 2.600; H -3.902 -1.331 1.220; H -4.486 1.133 1.141; H -3.423 1.514 2.491; H -3.203 2.341 0.946; C 0.094 2.593 -2.624; C -0.941 1.964 -1.699; C -2.352 2.231 -2.210; N -0.686 0.550 -1.450; C -0.772 -0.375 -2.583; C -1.735 -1.521 -2.304; C 0.585 -0.903 -3.033; H 1.104 2.443 -2.241; H 0.046 2.157 -3.625; H -0.081 3.666 -2.726; H -0.866 2.446 -0.719; H -2.524 3.306 -2.294; H -2.512 1.800 -3.201; H -3.102 1.820 -1.535; H -1.186 0.204 -3.412; H -1.818 -2.178 -3.172; H -2.729 -1.144 -2.060; H -1.379 -2.117 -1.460; H 1.042 -1.503 -2.243; H 1.262 -0.082 -3.274; H 0.481 -1.532 -3.920"}}, {"species": "propene", "name": "propene", "formula": "C3H6", "smiles": "C=CC", "spin": "singlet"}], "run_times": ["search over shapes, conformers and spins, with the learned potential OrbMol-v2, 3 runs (9 to 64 atoms): 18 to 921 s each on 4 vCPUs (AMD EPYC).", "PBE0-D3(BJ) relaxations and vibrations, in the DFT code, 2 runs (55 to 64 atoms): 403 to 652 s each on 32 vCPUs (AMD EPYC).", "single points in four functionals, with PBE0's charges and bond orders, in the DFT code, 3 runs (55 to 64 atoms): 392 to 481 s each on 32 vCPUs (AMD EPYC).", "PBE0-D3(BJ) relaxations and vibrations, in the DFT code (9 atoms): 12 s on 4 vCPUs (AMD EPYC).", "single points in four functionals, with PBE0's charges and bond orders, in the DFT code (9 atoms): 27 s on 4 vCPUs (AMD EPYC).", "search for the saddle point, with the learned potential OrbMol-v2 (64 atoms): 4,734 s on 4 vCPUs (AMD EPYC).", "PBE0-D3(BJ) saddle search and vibrations, in the DFT code (64 atoms): 497 s on 32 vCPUs (AMD EPYC)."]}